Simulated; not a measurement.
{"formula": "CoI2", "space_group": "P-3m1", "property": "relaxed structure and ground state", "method": {"name": "PBE", "program": "VASP 6.6.1", "in_general": "The crystal is relaxed with density functional theory in VASP, a plane-wave PAW code, using PBE, a GGA functional, with spin. DFT starts from a learned potential's guess (PET-MAD or PET-OMat) where that lies near the starting structure, and from the starting structure too where the guess goes far. A few collinear magnetic orders are tried wherever a moment survives, and the relaxation keeps the starting symmetry unless such an order lowers it. All this is at 0 K, for perfectly ordered crystals, without zero-point energy, spin–orbit coupling, a Hubbard U or long-range dispersion forces. VASP gives the energies, forces and stresses, and our own optimiser moves the atoms and the cell, with the stress corrected for the finite cutoff.", "caveats": ["The ground state's runs didn't search the filling of the open d or f shell, so a state of lower energy, perhaps with a gap, may have been missed."]}, "caution": "Some of these results are doubtful; see the notes after them.", "values": {"volume_Å3_per_atom": 32.11, "density_g_per_cm3": 5.39, "formation_energy_eV_per_atom": -0.01, "band_gap_eV": 0.0, "magnetic_order": "antiferromagnetic", "net_spin_moment_μB_per_formula_unit": 0.0, "largest_atomic_spin_moment_μB": 1.29}, "structure": {"cell": {"a": 3.903, "c": 7.301}, "sites": [["Co", "1a", 0, 0, 0], ["I", "2d", "1/3", "2/3", 0.2005]], "relaxed_in": "PBE", "starting_structure": "a calculated one from the Materials Project", "before_relaxation": {"space_group": "P-3m1", "cell": {"a": 3.892, "c": 6.634}, "sites": [["Co", "1a", 0, 0, 0], ["I", "2d", "1/3", "2/3", 0.2228]]}}, "measured": ["Measured at an unlisted temperature: a = 3.960 Å and c = 6.650 Å (Wyckoff, Crystal Structures, volume 1, 1963; COD 9009100). The relaxed volume is 6.7% larger. Only the cell is compared, since that entry's coordinates are uncertain."], "notes_on_the_results": {"notes": ["Relaxed CoI₂: space group P-3m1, 3 atoms in the primitive cell, 32.11 Å³ per atom, 5.39 g/cm³", "Neighbours: Co has 6 I at 2.69 Å [CoI₆ octahedron, angles 87 to 93°]. I has 3 Co at 2.69 Å. The shortest Co–Co distance is 3.90 Å.", "The strongest bonds, judged by their lengths, form layers, and the shortest contact between those is I–I at 4.92 Å.", "Formation energy: −0.010 eV per atom, from ferromagnetic hcp Co (space group P6_3/mmc) and solid I₂ (space group Cmce).", "Magnetism: undecided, since the states that were compared may fill their orbitals differently. The results here are for the one that ends lowest, which is antiferromagnetic, with no net moment. Spins are opposed in 2/3 of the Co–Co pairs at 3.90 Å. The spins form alternating (011) layers, 3.1 Å apart. The moments within atomic spheres, whose radii are about 0.4 of each atom's shortest bond and so grow with it, are Co ±1.29 μB.", "This is the lowest state found from 22 collinear starts. On the structure relaxed from parallel spins, rougher runs with fewer k-points give the states these energies in meV per Co, by the share of Co–Co pairs that are opposed: this order (2/3 at 3.87 Å, 2/3 at 6.71 Å and all at 7.15 Å), −23; 2/3 at 3.87 Å, 2/3 at 6.71 Å and none at 7.15 Å, −22; parallel (0.9 μB on Co), 0; none at 3.87 Å, none at 6.71 Å and all at 7.15 Å (0.9 μB on Co), +4.7. With each relaxed and with the full k-points, this state lies 23 meV per Co below parallel spins. The list leaves out further states, from +19.5 up.", "This order drops a symmetry axis through the Co ions, whose partly filled d level can then take a filling of its orbitals that parallel spins may have missed. So its difference from parallel spins may not be a coupling of the spins and isn't counted as one, and the order is in doubt.", "This order strains the crystal by up to 2.7%, which is averaged out in the structure above. Before that averaging, Co has 6 I (4 at 2.65 and 2 at 2.76 Å).", "Band gap (PBE): none, so it is a metal. The density of states at the Fermi level, averaged over about 0.1 eV, is 1.30 per eV per atom."], "on_the_method": {"caveats": ["This order drops a symmetry axis through the Co ions, whose partly filled d level can then take a filling of its orbitals that parallel spins may have missed. So its difference from parallel spins may not be a coupling of the spins and isn't counted as one, and the order is in doubt."]}}, "run_times": {"this_calculation": ["VASP, PBE single point, 28 runs (light settings): from 9 s (3 atoms, 192 k-points, spin-polarised) to 2.8 min (12 atoms, 48 k-points, spin-polarised) on 16 vCPUs, summing to 21 min.", "The learned potential PET-OMat, finite-difference Hessian to precondition DFT's relaxation, 9 runs: from 8 s (3 atoms) to 17 s (6 atoms) on 4 vCPUs, summing to 96 s.", "VASP, PBE relaxation, 9 runs (spin-polarised): from 55 s (3 atoms, 243 k-points, 3 steps) to 14 min (6 atoms, 135 k-points, 10 steps) on 16 vCPUs, summing to 55 min.", "VASP, PBE single point with band energies (6 atoms, 240 k-points, bands at 193 k-points, spin-polarised): 3.4 min on 16 vCPUs (Intel Xeon).", "Together these used 21 vCPU-hours."]}}